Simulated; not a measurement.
{"formula": "Sc4Zn2GaAl", "space_group": "R-3m", "property": "plasma frequency and Fermi velocity", "method": {"name": "r²SCAN", "program": "The DFT code and BoltzTraP2 26.3.1", "known_error": "In our tests on 28 metals, its plasma frequencies missed the measured ones by 13% in the median and were mostly too high, most of all in the magnets Fe and FeSn, at 1.7 and 2.6 times the measured."}, "notes": ["BoltzTraP2 interpolated the bands from 1030 irreducible k-points. The sums over the Fermi surface are at 300 K, without spin–orbit coupling. The plasma frequency is Drude's, unscreened. All electrons are taken to have one mean free path λ, which isn't calculated. Correlations that make electrons heavier are left out."], "values": {"plasma_frequency_eV": 2.76, "rms_fermi_velocity_1e5_m_per_s": 2.96, "resistivity_times_mean_free_path_1e-16_ohm_m2": 22.0, "lowest_plasma_frequency_eV": 2.66, "highest_plasma_frequency_eV": 2.81, "resistivity_times_mean_free_path_along_best_axis_1e-16_ohm_m2": 20.9, "resistivity_times_mean_free_path_along_worst_axis_1e-16_ohm_m2": 24.4}, "structure": {"cell": {"a": 4.725, "c": 23.191}, "sites": [["Sc", "6c", 0, 0, 0.123], ["Sc", "6c", 0, 0, 0.3734], ["Zn", "6c", 0, 0, 0.2457], ["Ga", "3a", 0, 0, 0], ["Al", "3b", 0, 0, 0.5]], "relaxed_in": "r²SCAN", "starting_structure": "a calculated one from the Alexandria database"}, "ground_state": {"method": "r²SCAN", "program": "dft", "energy_above_hull_meV_per_atom": 0, "magnetic_order": "none"}, "notes_on_the_results": {"notes": ["The plasma frequency is 2.81 eV in the ab plane and 2.66 along c, with a root mean square of 2.76. On their own k-mesh, these sums have 0.62 states per eV and atom at the Fermi level.", "The resistivity times λ is 20.9 × 10⁻¹⁶ Ω m² in the ab plane and 24.4 along c, with a harmonic mean of 22.0."]}, "run_times": {"this_property": ["r²SCAN single point with band energies, 2 runs (8 atoms, 338 k-points): 14 s (bands at 58 k-points) and 19 s (bands at 144 k-points) on 4 vCPUs (AMD EPYC).", "r²SCAN single point with band energies, 5 runs (8 atoms, 338 k-points): from 9 s (bands at 320 k-points) to 17 s (bands at 1,030 k-points) on 16 vCPUs (AMD EPYC), summing to 60 s.", "BoltzTraP2, band interpolation and Boltzmann transport, 4 runs (8 atoms, 5 bands): from 3 s (58 irreducible k-points) to 9 s (1,030 irreducible k-points) on 4 vCPUs (AMD EPYC), summing to 21 s.", "Together these used 20 vCPU-minutes."]}}